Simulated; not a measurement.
{"formula": "UTcC2", "space_group": "Pnma", "property": "electric field gradients and quadrupole couplings", "method": {"name": "r²SCAN", "program": "dft", "known_error": "In our tests on 74 crystals, none a known magnet or with a U, 83 quadrupole couplings lay typically 10% from the measured ones, but small ones can be far off, and in four salts with nearly degenerate d orbitals Fe's Mössbauer splittings were mostly 1.6 to 3 times too large."}, "notes": ["The gradients are for atoms at rest. Vzz is the tensor's principal value of largest size. A coupling is the size of eQVzz/h, for the isotope's tabulated quadrupole moment Q (Stone, IAEA, INDC(NDS)-0833, 2021). A site's number counts its element's sites in the structure's order.", "Spin–orbit coupling is left out, which can move the gradients at and beside U. In our tests it moved some heavy elements' by next to nothing, and Bi's in Bi₂Se₃ by over half.", "The gradients are those of the magnetic state, whose order, uneven filling of the orbitals or slight distortion can give a site a gradient or an asymmetry that the structure's symmetry forbids. Where it makes a site's atoms differ, the largest is given. An NQR line leaves out the hyperfine field of that order, which would split it.", "The remaining notes are on the crystal's structure and ground state.", "A partly filled 5f shell has several states in r²SCAN, and a calculation can end in one that is up to 0.1 eV per atom above the lowest, with another gap and another ranking of the magnetic orders. In our tests, r²SCAN's volumes for metals with moments on uranium ran from 4% too small to 7% too large. In our tests against measurement, r²SCAN bound uranium's carbides too weakly, by 0.05 to 0.3 eV per atom, and most where they have least carbon.", "DFT can miss strong correlation in the 5f bands of uranium, so the real states at the Fermi level may be quite different.", "r²SCAN can give a metal moments that are too large, or that the real one lacks, and can choose the wrong order."], "caution": "Some of these results are doubtful; see the notes after them.", "values": {"sites": {"U": {"Vzz_1e21_V_per_m2": null}, "Tc": {"Vzz_1e21_V_per_m2": 8.86, "asymmetry": 0.64, "Vzz_axis": "along b", "isotope": "99Tc", "quadrupole_coupling_size_MHz": 27.6, "highest_NQR_line_MHz": 4.45}, "C1": {"Vzz_1e21_V_per_m2": 1.04, "asymmetry": 0.05}, "C2": {"Vzz_1e21_V_per_m2": -0.66, "asymmetry": 0.43}}}, "structure": {"cell": {"a": 5.631, "b": 3.192, "c": 10.964}, "sites": [["U", "4c", 0.081, 0.25, 0.1421], ["Tc", "4c", 0.4227, 0.25, 0.8981], ["C", "4c", 0.1624, 0.25, 0.7572], ["C", "4c", 0.2405, 0.25, 0.4926]], "relaxed_in": "r²SCAN", "starting_structure": "a calculated one from the Materials Project"}, "ground_state": {"method": "r²SCAN", "program": "dft", "energy_above_hull_meV_per_atom": 0, "magnetic_order": "ferromagnetic"}, "notes_on_the_results": {"notes": ["In 10²¹ V/m², Vzz comes out as +2.06 (asymmetry 0.46) at U. That isn't given as a value, since the f shell may be partly filled, and this calculation can't be relied on for which of its orbitals are filled.", "By Löwdin's projections, Tc's d orbitals hold 5.75 electrons, and dxy + dx²−y² − (dxz + dyz)/2 − dz² is −0.06, with z along the axis of Vzz. These counts move charge from anions to cations, so they compare only between sites with like neighbours, and to about 0.03 electron. A positive imbalance makes Vzz more positive, but uneven p orbitals, which aren't counted, often outweigh it.", "At C1 and C2, a coarser mesh of k-points may change the gradient by up to a quarter, or by 0.04 × 10²¹ V/m² where it is small.", "The remaining notes are on the crystal's structure and ground state.", "The ground state's moments on uranium are the spins alone, without the orbital moments that spin–orbit coupling brings. The real moments on uranium, and their order, may be quite different, and in many such metals they vanish."]}, "run_times": {"this_property": ["r²SCAN single point with electric field gradients, 2 runs (16 atoms, spin-polarised): 70 s (462 k-points) and 2.0 min (896 k-points) on 16 vCPUs (AMD EPYC).", "r²SCAN single point (16 atoms, 462 k-points, spin-polarised): 66 s on 16 vCPUs (AMD EPYC).", "Together these used 68 vCPU-minutes."]}}